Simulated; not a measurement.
{"formula": "VMo", "space_group": "Pm-3m", "property": "relaxed structure and formation energy", "method": {"name": "r²SCAN", "program": "dft", "known_error": "On alloys and other crystals with few anions or none in our tests, it missed measured formation enthalpies by 0.05 eV per atom and volumes by 1.5% on average. Its competing phases and elements may have used any of our builds. Put on one zero, their energies agreed within 0.13 meV per atom in nine of ten, but about one magnetic run in fifty ended in another state."}, "notes": ["A learned potential took the relaxation's first steps, and DFT finished it. No distortion of lower symmetry was looked for, except any that an order of spins or orbitals brings, so the crystal may be unstable against one.", "The hull is built from a list of measured and predicted phases of these elements, in the same method. Most of those were relaxed by a learned potential and then loosely by DFT, which in a few left the potential's cell as it was.", "In our tests the cohesive energies of 22 transition metals missed by 0.4 eV per atom on average, and a compound carries its elements' errors in proportion.", "The states at the Fermi level are averaged over about 0.1 eV.", "The formation energy is relative to bcc V and bcc Mo."], "values": {"formation_energy_eV_per_atom": -0.13, "energy_above_hull_meV_per_atom": 0, "cohesive_energy_eV_per_atom": 5.28, "band_gap_eV": 0.0, "states_at_fermi_level_per_eV_per_atom": 0.61, "unenhanced_sommerfeld_coefficient_mJ_per_K2_per_mol_of_atoms": 1.44, "density_g_per_cm3": 8.54, "volume_Å3_per_atom": 14.28, "magnetic_order": "none", "dimensions_of_bonding": 3, "is_polar": false, "nearest_neighbours_Å": {"V–Mo": 2.65}, "neighbours": {"V": "8 Mo at 2.65 Å and 6 V at 3.06 Å", "Mo": "8 V at 2.65 Å and 6 Mo at 3.06 Å"}, "lowest_mixture_of_other_formulas": [{"formula": "V4Mo5", "space_group": "C2/m", "share_of_atoms": 0.643, "formation_energy_eV_per_atom": -0.135, "structure_is_from": "OQMD"}, {"formula": "V3Mo2", "space_group": "R-3m", "share_of_atoms": 0.357, "formation_energy_eV_per_atom": -0.121, "structure_is_by_analogy": true}], "energy_above_that_mixture_meV_per_atom": -1}, "structure": {"cell": {"a": 3.057}, "sites": [["V", "1a", 0, 0, 0], ["Mo", "1b", 0.5, 0.5, 0.5]], "relaxed_in": "r²SCAN", "before_relaxation": {"source": "a calculated one from the Open Quantum Materials Database", "space_group": "Pm-3m", "cell": {"a": 3.065}, "sites": [["V", "1a", 0, 0, 0], ["Mo", "1b", 0.5, 0.5, 0.5]]}}, "notes_on_the_results": {"notes": ["Another structure of this formula, one from the Materials Project in space group Cmmm, lies 27 meV per atom above the crystal.", "The relaxed crystal is itself among the listed phases, one from OQMD.", "No lower state came from starting with parallel or opposed spins."]}, "run_times": {"relaxation_and_ground_state": ["The learned potential PET-OMat, first guess at the structure, which DFT may not use (2 atoms): 9 s on 4 vCPUs (AMD EPYC).", "r²SCAN single point, 8 runs: from 3 s to 9 s (both of those: 4 atoms, 1,024 k-points, spin-polarised, light settings) on 4 vCPUs, summing to 47 s.", "r²SCAN relaxation, 2 runs (2 atoms, 5 steps): 8 s (3,456 k-points) and 10 s (6,750 k-points) on 4 vCPUs.", "r²SCAN single point with band energies (2 atoms, 1,458 k-points, bands at 248 k-points): 6 s on 4 vCPUs (AMD EPYC).", "Together these used 5.3 vCPU-minutes."]}}